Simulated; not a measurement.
{"formula": "La3GeS6", "space_group": "Cmc2_1", "property": "spontaneous polarisation and its reversal", "method": {"name": "r²SCAN+rVV10, with a search for a non-polar structure from which the Berry phase could be followed, at 0 K", "program": "The DFT code, with our own scripts for that search", "known_error": "The error of these figures isn't known, since our tests against measurement counted no such run."}, "notes": ["The search went on to far references, which take a large shear, or a shift of over 1.2 Å for some atom or 0.56 Å as a root mean square.", "Of six far references that were found, DFT was given only the two that a learned potential, PET-OMat, chose after relaxing each itself. No value here is the potential's.", "References were sought only in the crystal's primitive cell. An antipolar order that needs a larger cell wasn't tried, and could lie far lower, even below the crystal.", "The remaining notes are on the crystal's structure and ground state.", "r²SCAN+rVV10 can choose the wrong magnetic order, or give one to a crystal that really has none."], "caution": "The crystal's structure or ground state is in some doubt; see the notes after the results.", "structure": {"cell": {"a": 11.094, "b": 13.845, "c": 6.865}, "sites": [["La", "4a", 0, 0.1036, 0], ["La", "8b", 0.1861, 0.3989, 0.0681], ["Ge", "4a", 0, 0.3072, 0.6152], ["S", "4a", 0, 0.2814, 0.2546], ["S", "4a", 0, 0.4636, 0.7649], ["S", "8b", 0.1608, 0.0218, 0.2846], ["S", "8b", 0.1613, 0.2394, 0.7775]], "relaxed_in": "r²SCAN+rVV10", "starting_structure": "a calculated one from the Alexandria database"}, "values": {"spontaneous_polarisation_μC_per_cm2": null, "switching_barrier_upper_bound_meV_per_atom": null, "polar_well_depth_upper_bound_meV_per_atom": null, "ideal_switching_field_upper_bound_MV_per_cm": null}, "ground_state": {"method": "r²SCAN+rVV10", "program": "dft", "energy_above_hull_meV_per_atom": 98, "magnetic_order": "antiferromagnetic"}, "notes_on_the_results": {"notes": ["No polarisation or barrier is given. The reference is a non-polar structure halfway to the reversed crystal, but it came out with no gap, or one under 0.15 eV, which in a magnet may be a failing of the calculation. Each atom is taken straight to a nearby place of its kind in the reversed copy, so routes on which a group turns far, and most on which layers slide, aren't tried.", "Relaxed with its symmetry held, the reference has space group C2/c, and came out 151 meV per atom above the crystal.", "With its own axes and origin, it has a = 10.962 Å, b = 13.693 Å, c = 6.942 Å and beta = 90.96°, with La at 4e (0, 0.6098, 0.25), La at 8f (0.2025, 0.1094, 0.7309), Ge at 4e (0, 0.1483, 0.25), S at 4a (0, 0, 0), S at 4c (0.25, 0.25, 0), S at 8f (0.0973, 0.2503, 0.4578) and S at 8f (0.1537, 0.4991, 0.0119).", "This reference did relax, but we give no depth for the polar well where a calculation on its route failed or is in doubt.", "A far one, in space group P-1, lies 62.6 meV per atom above the crystal. It gives no polarisation, since a point on the way to it came out with no gap, or one under 0.15 eV, which in a magnet may be a failing of the calculation.", "A far one, in space group P2_1/m, lies 128 meV per atom above the crystal. It gives no polarisation, since it came out with no gap, or one under 0.15 eV, which in a magnet may be a failing of the calculation.", "The remaining notes are on the crystal's structure and ground state.", "In r²SCAN+rVV10, a gap as narrow as this crystal's is often half the real one, or less."]}, "run_times": {"this_property": ["r²SCAN+rVV10 relaxation, 8 runs (20 atoms): from 23 s (36 k-points, 2 steps) to 3.6 min (48 k-points, spin-polarised, 16 steps) on 16 vCPUs (Intel Xeon), summing to 18 min.", "r²SCAN+rVV10 single point, 3 runs (20 atoms): from 21 s (192 k-points) to 84 s (180 k-points, spin-polarised) on 16 vCPUs (Intel Xeon), summing to 2.3 min.", "The learned potential PET-OMat, screening of polarisation-switching paths (20 atoms, 6 paths): 34 s on 4 vCPUs (AMD EPYC).", "r²SCAN+rVV10 single point with band energies, 3 runs (20 atoms, 18 k-points): from 17 s (bands at 69 k-points) to 28 s (bands at 34 k-points) on 16 vCPUs (Intel Xeon), summing to 69 s.", "r²SCAN+rVV10 single point with Berry-phase polarisation, 8 runs (20 atoms, 36 k-points): from 21 s to 74 s (spin-polarised) on 16 vCPUs (Intel Xeon), summing to 7.3 min.", "r²SCAN+rVV10 single point with Berry-phase polarisation, stopped by an error, 2 runs (20 atoms, 36 k-points, spin-polarised): 4.7 min each on 16 vCPUs (Intel Xeon).", "Together these used 10 vCPU-hours."]}}